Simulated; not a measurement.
{"material": "amorphous Si₉₅Ba₅ oxynitride with 19% N", "nominal_atomic_percent": {"Ba": 1.8, "N": 12.17, "O": 51.87, "Si": 34.16}, "how_its_cells_were_made": "The learned potential PET-MAD-S 1.6 cooled 6 melts of about 99 atoms (starting temperature 4000 to 4500 K) at 89 to 99 K/ps, with its pressure corrected to DFT's, to 45% of their starting temperature, and then to 300 K in a few ps. VASP, in r²SCAN+rVV10 without spin, then relaxed each glass's atoms and volume at 0 K. Springs kept the hot anions from pairing. So fast a quench leaves more disorder than a real glass has, and the composition may really crystallise or unmix.", "cell": "Number 4 of 6. One cell's values scatter about the glass's.", "atoms_in_the_cell": {"Ba": 2, "N": 12, "O": 50, "Si": 33}, "structure": {"method": "A learned potential's quench, last relaxed in r²SCAN+rVV10 by our DFT code.", "cubic_cell_side_angstrom": 11.205, "positions_angstrom": {"Ba": [[6.97, 4.95, 2.14], [4.49, 6.84, 10.29]], "N": [[3.35, 9.18, 0.32], [2.08, 2.23, 1.97], [10.63, 8.72, 2.93], [1.54, 10.56, 2.16], [3.27, 6.48, 7.58], [4.07, 0.77, 2.24], [9.69, 10.89, 2.36], [7.58, 8.93, 7.89], [1.48, 7.12, 9.63], [8.09, 9.19, 10.82], [5.5, 9.19, 9.84], [3.8, 2.82, 11.01]], "O": [[6.39, 7.27, 0.85], [4.82, 0.39, 10.75], [9.88, 2.72, 10.06], [2.26, 5.25, 0.27], [9.34, 2.23, 3.07], [6.89, 4.02, 9.59], [9.12, 5.28, 3.24], [7.32, 2.61, 7.45], [10.88, 9.56, 0.39], [0.57, 5.47, 7.58], [5.84, 9.94, 1.29], [4.92, 6.03, 5.35], [3.0, 9.99, 7.12], [9.56, 7.09, 7.44], [1.9, 7.87, 2.32], [2.32, 0.86, 4.39], [4.8, 3.52, 2.21], [1.33, 0.71, 6.97], [1.27, 2.9, 10.65], [9.23, 4.7, 8.27], [5.14, 2.19, 8.77], [8.36, 10.13, 4.52], [1.11, 9.94, 5.26], [1.36, 10.07, 9.09], [5.75, 10.47, 4.07], [10.01, 5.31, 5.71], [11.16, 3.67, 4.17], [10.99, 1.04, 4.82], [3.82, 9.44, 2.97], [2.93, 7.96, 5.34], [9.64, 11.19, 9.92], [11.16, 5.15, 10.23], [6.83, 4.03, 5.28], [2.59, 4.55, 9.08], [8.78, 4.9, 10.97], [9.16, 2.7, 5.62], [7.17, 6.44, 6.54], [7.92, 8.73, 2.39], [10.83, 3.64, 1.17], [10.41, 8.68, 9.32], [0.37, 6.22, 3.7], [7.55, 6.51, 9.11], [1.0, 8.27, 7.28], [11.08, 1.14, 0.6], [8.51, 1.48, 0.63], [7.3, 0.69, 2.79], [2.97, 0.91, 8.99], [0.1, 6.75, 1.04], [5.52, 4.51, 7.46], [7.02, 1.24, 5.31]], "Si": [[0.38, 7.35, 2.56], [1.92, 5.91, 8.37], [3.86, 2.44, 1.58], [4.7, 9.99, 11.05], [7.58, 2.65, 5.86], [2.4, 0.73, 2.76], [1.13, 0.37, 5.38], [6.17, 3.3, 8.33], [10.2, 4.08, 10.94], [0.94, 6.19, 11.0], [2.01, 9.01, 6.24], [4.16, 1.56, 9.89], [4.95, 10.56, 2.67], [2.66, 9.22, 1.83], [10.4, 5.15, 4.14], [11.12, 10.11, 1.91], [0.77, 2.46, 0.94], [7.15, 0.01, 4.28], [7.1, 8.68, 1.0], [3.68, 6.76, 6.08], [8.74, 1.04, 2.17], [7.06, 9.17, 9.4], [7.98, 7.36, 7.68], [10.21, 2.41, 4.43], [2.53, 3.89, 10.55], [2.18, 11.06, 8.08], [0.77, 8.55, 8.89], [9.12, 9.49, 3.19], [6.16, 5.25, 6.16], [9.74, 9.63, 10.45], [9.77, 1.3, 10.82], [8.15, 5.05, 9.45], [10.19, 5.62, 7.25]]}}, "density": {"method": "The volume that VASP's r²SCAN+rVV10 gave after the learned potential's quench.", "known_error": "It was 4% from the measured density (root mean square) in 45 oxide glasses and dense films.", "g_per_cm3": 2.56}, "thermal_conductivity": {"method": "Calculated by the harmonic theory of Allen and Feldman, in r²SCAN+rVV10 without spin, by our plane-wave PAW DFT code. That relaxed the cell's atoms again at its volume, to 0.003 eV/Å, and found its force constants by perturbation theory, at 500 eV and Γ. They were interpolated to 4×4×4 wavevectors, with the long-ranged forces of the Born charges. A mode's diffusivity sums its couplings to the others by the heat flux, and we gave that sum's delta function a Gaussian's standard deviation of 1.6 meV, which is four spacings of the lower half of the modes. The modes have Bose–Einstein statistics, and the structure is frozen at every temperature. Anharmonicity, the long free paths of sound waves, any electrons' heat and a film's interfaces are left out.", "known_error": "It usually reads low, and it failed its check on films. For about 55 bulk oxide glasses at room temperature, it gave a median 0.8 of the measured value, and 0.65 to 1.1 for eight in ten. About a quarter of those were measured as diffusivities, which we multiplied by our own heat capacities. For 19 oxide and nitride films the median was 0.8 too, but that range was 0.5 to 1.6, and it predicted the changes between one laboratory's films no better than assuming none. In–Zn and In–Ga–Zn oxides read 0.45 to 0.75, and no oxide of Hf or Zr could be checked. Other temperatures are nearly unchecked, and the cold values can be much lower still, as Si₃N₄'s was at 100 K.", "at_300_k_w_per_m_k": 0.762, "along_x_y_and_z_at_300_k_w_per_m_k": [0.804, 0.823, 0.66], "by_temperature_w_per_m_k": {"100 K": 0.352, "150 K": 0.505, "200 K": 0.616, "250 K": 0.699, "300 K": 0.762, "400 K": 0.852, "500 K": 0.909, "600 K": 0.946}}, "dielectric_response": {"method": "Perturbation theory in r²SCAN+rVV10 by our DFT code, on a shifted 2×2×2 mesh, with the ions' part from the harmonic modes at Γ. One soft mode can dominate that part in a cell.", "known_error": "These weren't themselves checked against measurements. In 356 oxide cells both constants were a median 2% above those of a method in VASP, whose static constant erred by about 25% against measured oxides. That one was 1.6 to 1.8 times too high for five of nine films with much La or Zr, and only 0.4 to 0.6 of the four highest measured constants, those of Nb₂O₅, SrTa₂O₆, LaLuO₃ and a bismuth borate.", "electronic_dielectric_constant": 2.49, "static_dielectric_constant": 5.05, "mean_born_charges_e": {"Ba": 2.59, "N": -1.98, "O": -1.67, "Si": 3.09}}, "run_times": ["r²SCAN+rVV10 relaxation, perturbation theory with a field and Allen–Feldman sums in our DFT code (97 atoms): 450 s on 16 vCPUs (AMD EPYC)."]}